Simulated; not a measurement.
{"formula": "Gd(C4H3O2N2)(SO4)·H2O", "space_group": "P2_1/c", "property": "a calculation that gave no result", "of": {"calculation": "magnetocrystalline anisotropy", "settings": {"functional": "r2SCAN", "self-consistent": true}}, "method": {"name": "magnetocrystalline anisotropy, for the crystal as relaxed in r²SCAN+rVV10", "program": "dft"}, "notes": ["The remaining notes are on the crystal's structure and ground state.", "The gap in r²SCAN+rVV10 is typically 20 to 30% too narrow, by our tests.", "r²SCAN+rVV10 can choose the wrong magnetic order, or give one to a crystal that really has none."], "caution": "The crystal's structure or ground state is in some doubt; see the notes after the results.", "structure": {"cell": {"a": 11.104, "b": 6.478, "c": 12.109, "beta": 107.8}, "sites": [["Gd", "4e", 0.1615, 0.1366, 0.1065], ["C", "4e", 0.2767, 0.2236, 0.8917], ["C", "4e", 0.391, 0.2341, 0.9918], ["C", "4e", 0.4838, 0.7375, 0.9986], ["C", "4e", 0.4927, 0.2277, 0.1745], ["O", "4e", 0.0415, 0.0196, 0.226], ["O", "4e", 0.0514, 0.6807, 0.5104], ["O", "4e", 0.1331, 0.0075, 0.6007], ["O", "4e", 0.178, 0.1562, 0.9121], ["O", "4e", 0.1978, 0.6203, 0.9394], ["O", "4e", 0.2638, 0.7001, 0.6256], ["O", "4e", 0.2824, 0.2194, 0.2942], ["N", "4e", 0.3782, 0.2124, 0.1007], ["N", "4e", 0.4215, 0.7435, 0.8828], ["H", "4e", 0.0365, 0.0593, 0.8085], ["H", "4e", 0.0807, 0.5273, 0.8055], ["H", "4e", 0.327, 0.7236, 0.8474], ["H", "4e", 0.433, 0.7177, 0.0605], ["H", "4e", 0.4826, 0.7203, 0.2328], ["S", "4e", 0.1632, 0.6758, 0.0423]], "relaxed_in": "r²SCAN+rVV10", "starting_structure": "a measured one from the Crystallography Open Database"}, "ground_state": {"method": "r²SCAN+rVV10", "program": "dft", "energy_above_hull_meV_per_atom": 96, "magnetic_order": "ferromagnetic", "kind_of_order_is_decided_in_this_method": false}, "notes_on_the_results": {"notes": ["The anisotropy is not settled, since the spins' response to spin–orbit coupling comes out unstable. An unstable response may be the method's fault, or the calculated collinear order may be no minimum.", "The remaining notes are on the crystal's structure and ground state.", "The magnetic order is undecided, since the lowest states are too close to rank with confidence."]}, "run_times": {"this_calculation": ["r²SCAN single point with force-theorem magnetic anisotropy, stopped by an error, 3 runs (80 atoms, 12 k-points, spin-polarised): 1.8 to 5.0 min each on 16 vCPUs, summing to 10 min."]}}